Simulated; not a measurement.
{"formula": "La3Zn2In4", "space_group": "C2/m", "property": "magnetic ground state among collinear orders", "method": {"name": "r²SCAN", "program": "dft", "known_error": "On metals with no moment on V to Ni or in an f shell in our tests, it told rightly whether a magnet has a net moment or is an antiferromagnet in 4 of 7, gave moments to 7 of 18 that have no magnetic order, and made weak magnets' moments several times too large. Its competing phases and elements may have used any of our builds. Put on one zero, their energies agreed within 0.13 meV per atom in nine of ten, but about one magnetic run in fifty ended in another state."}, "notes": ["The moments are spins alone, and a site's is that within a sphere whose radius is about 0.4 of its atom's shortest bond.", "A label such as La1 counts that element's sites, in the structure's order.", "The polarisation is averaged over about 0.1 eV."], "caution": "Some of these results are doubtful; see the notes after them.", "values": {"magnetic_order": "ferromagnetic", "kind_of_order_is_decided_in_this_method": false, "net_moment_μB_per_formula_unit": 0.6, "magnetisation_T": 0.029, "site_moments_μB": {"La1": 0.1, "La2": 0.06}, "spin_polarisation_at_fermi_level_percent": 11, "list_of_orders": [{"order": "parallel spins", "energy_meV_per_magnetic_atom": 0}, {"order": "no moments", "energy_meV_per_magnetic_atom": 2.7}]}, "structure": {"cell": {"a": 11.561, "b": 4.805, "c": 9.208, "beta": 108.41}, "sites": [["La", "2a", 0, 0, 0], ["La", "4i", 0.3506, 0, 0.3251], ["Zn", "4i", 0.3471, 0, 0.6791], ["In", "4i", 0.0833, 0, 0.4048], ["In", "4i", 0.2861, 0, 0.9385]], "relaxed_in": "r²SCAN", "starting_structure": "a calculated one, made by putting other elements into a structure from the Materials Project or the Crystallography Open Database and relaxing it with the learned potential PET-OMat"}, "ground_state": {"method": "r²SCAN", "program": "dft", "energy_above_hull_meV_per_atom": 23}, "notes_on_the_results": {"notes": ["By their coarse meshes of k-points, the list's energies can be several meV off.", "The magnetic order is undecided, since the lowest states are too close to rank with confidence. One of them has no moments, and the values are for another. DFT often gives a metal weak moments that the real one lacks, so this one's may not be real.", "This is the lowest state found from seven collinear starts. The list's distances and energies, per La, are from rougher runs with fewer k-points, on the structure relaxed from parallel spins. With the two compared states relaxed and with the full k-points, the best other state lies 3.4 meV per La higher."]}}